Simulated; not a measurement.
{"molecule": "RuOBr3", "what": "The cross section and rate for the ionisation of tribromooxoruthenium by electrons, with its polarisability, in the gas", "formula": "Br3ORu", "about": "Each species is calculated as one molecule in vacuum, in its lowest form found. Molecules are chosen to fill series, and some have never been made.", "series": ["The ions of MOBr3, in the gas", "The ions of Ru(O)X3, in the gas", "The ions of RuOBrₙ, in the gas"], "method": {"structure": "The lowest form found of the neutral, a doublet, from starts that the learned potential OrbMol-v2 proposed. It was relaxed in ωB97X-D3(BJ), in PySCF.", "cross_section": "The binary-encounter-Bethe (BEB) model of Kim and Rudd (Phys. Rev. A 50, 3954), a formula with no fitted constant, on the binding and kinetic energies of Hartree–Fock orbitals from PySCF 2.15.1. Those are in def2-TZVP. The level with the largest share (48%) of the orbital that ωB97X-D3(BJ)'s ion lacks is moved to ωB97M-V's vertical ionisation energy, as is any that lies above that, and the others keep Hartree–Fock's energies, which are often too deep. The rates depend strongly on those levels, so they're rougher than the peak. It's the total over all the ions that a collision gives, but leaves out excitation followed by autoionisation. Orbitals of like energies are listed together. Atoms beyond Ne have that basis uncontracted, and SBKJC core potentials, after Huo and Kim (Chem. Phys. Lett. 319, 576). Ionisation from those cores is left out.", "on_G₀W₀'s_levels": "The same sum, on ωB97X-D3(BJ)'s orbitals in that basis, with their binding energies from PySCF's G₀W₀ (density-fitted, by analytic continuation), and with no level moved. Each estimates a band of the photoelectron spectrum, without spin–orbit coupling, though beyond about 20 eV a real band often breaks up into satellites. Levels that DFT puts deeper than 40 eV only keep DFT's energies, and are marked so. A level's make-up is Löwdin's, in the free atoms' orbitals. Each spin has levels of its own, which only roughly stand for the ion's multiplets.", "dipole_and_polarisability": "ωB97M-V without its VV10 term, in PySCF, with all electrons in x2c-TZVPPall and diffuse functions. The polarisability is the electronic part alone, from the dipole in small static fields."}, "checks_against_measurements": ["On 1 measured peak cross section of a transition metal's compound, BEB on Hartree–Fock's levels is off by 0.30 Å² (2.0%), but that is too few to judge. BEB on G₀W₀'s levels is off by 9.7%.", "The rates, and the cross sections away from the peak, aren't checked.", "On 23 measured first photoelectron bands of transition metals' compounds (mostly closed shells), G₀W₀ is off by a mean of 0.25 eV (2.6%) and at most 0.7 eV, which passes the limit of 5% that was set beforehand. Their deeper levels aren't checked.", "On 16 measured polarisabilities (of hydrides, halides, three metallocenes and OsO4), ωB97M-V is off by a mean of 0.31 Å³ (3.6%), which passes the limit of 6% that was set beforehand, as do its trends. It had no case like this one, so this counts as unchecked."], "vertical_ionisation_energy_eV": {"ωB97M-V": 9.72, "PBE0-D3(BJ)": 9.34, "r²SCAN-D4": 8.99, "B2GP-PLYP-D3(BJ)": 9.17, "CCSD(T)": 9.39}, "Hartree–Fock_orbitals_[binding_eV,kinetic_eV,electrons]": [[11.2, 28.7, 1, "moved to the ionisation energy"], [11.3, 22.2, 2], [11.3, 24.7, 2], [11.5, 28.3, 1], [11.8, 20.3, 1], [11.8, 27.1, 1], [12.1, 22.1, 1], [12.5, 20.2, 1], [12.8, 19.9, 2], [13.3, 21.7, 1], [13.5, 27.3, 2], [14.0, 36.9, 2], [14.3, 22.5, 1], [16.2, 60.4, 1], [16.5, 51.8, 1], [16.8, 60.9, 2], [17.3, 52.7, 1], [18.1, 67.8, 1], [19.4, 70.6, 1], [20.0, 61.9, 1], [21.2, 64.6, 1], [28.2, 14.9, 3], [28.6, 14.2, 3], [35.0, 82.7, 1], [38.8, 88.0, 1], [64.9, 60.3, 4], [66.2, 60.1, 2], [92.8, 37.5, 2], [563.6, 794.6, 2]], "BEB_cross_section_Å²": {"10 eV": 0.0203, "12 eV": 0.39, "15 eV": 2.49, "20 eV": 6.34, "30 eV": 11.4, "50 eV": 15.3, "70 eV": 16.1, "100 eV": 15.5, "200 eV": 12.2, "500 eV": 7.17, "1000 eV": 4.35}, "its_peak": {"eV": 72, "Å²": 16.1}, "BEB_rate_coefficient_for_Maxwellian_electrons_m³_per_s": {"kT = 2 eV": {"value": 3.5e-16, "with_the_methods'_highest_and_lowest_ionisation_energies": [3.5e-16, 3.9e-16]}, "kT = 3 eV": {"value": 3.2e-15, "with_the_methods'_highest_and_lowest_ionisation_energies": [3.2e-15, 3.4e-15]}, "kT = 5 eV": {"value": 2.2e-14, "with_the_methods'_highest_and_lowest_ionisation_energies": [2.2e-14, 2.3e-14]}, "kT = 10 eV": {"value": 1.1e-13, "with_the_methods'_highest_and_lowest_ionisation_energies": [1.1e-13, 1.2e-13]}}, "on_G₀W₀'s_levels": {"G₀W₀_levels_[binding_eV,kinetic_eV,electrons,make-up]": [[9.6, 44.3, 1, "64% Br 4p, 32% Ru 4d"], [9.9, 44.3, 2, "65% Br 4p, 27% Ru 4d"], [10.5, 20.0, 1, "99% Br 4p"], [10.7, 21.5, 2, "96% Br 4p"], [10.8, 24.5, 1, "90% Br 4p"], [11.1, 21.8, 2, "94% Br 4p"], [11.9, 22.7, 3, "85% Br 4p"], [12.4, 31.8, 3, "69% Br 4p, 23% O 2p"], [12.9, 22.3, 2, "84% Br 4p"], [13.3, 34.9, 1, "57% Br 4p, 35% Ru 4d"], [13.4, 47.2, 2, "67% Ru 4d, 32% Br 4p"], [13.8, 46.1, 1, "58% Ru 4d, 36% Br 4p"], [15.0, 55.5, 1, "47% O 2p, 45% Ru 4d"], [15.5, 55.8, 2, "46% O 2p, 44% Ru 4d"], [15.9, 59.9, 1, "48% Ru 4d, 47% O 2p"], [15.9, 68.9, 2, "50% O 2p, 36% Ru 4d"], [24.4, 14.8, 6, "92% Br 4s"], [29.9, 86.1, 2, "83% O 2s"], [57.0, 60.7, 4, "99% Ru 4p", "DFT's"], [58.5, 59.8, 2, "96% Ru 4p", "DFT's"], [81.0, 37.6, 2, "97% Ru 4s", "DFT's"], [526.2, 793.9, 2, "100% O 1s", "DFT's"]], "BEB_cross_section_Å²": {"10 eV": 0.0375, "12 eV": 0.891, "15 eV": 3.71, "20 eV": 8.33, "30 eV": 14.1, "50 eV": 18.3, "70 eV": 18.9, "100 eV": 18.1, "200 eV": 14.2, "500 eV": 8.23, "1000 eV": 4.97}, "its_peak": {"eV": 68, "Å²": 18.9}, "BEB_rate_coefficient_for_Maxwellian_electrons_m³_per_s": {"kT = 2 eV": 5.6e-16, "kT = 3 eV": 4.6e-15, "kT = 5 eV": 2.9e-14, "kT = 10 eV": 1.4e-13}, "agreement": "Its first level, at 9.61 eV, is 1% below ωB97M-V's vertical ionisation energy without its spin–orbit shift. Its peak is 18% above that on Hartree–Fock's levels, and its rate at kT = 3 eV is 46% above theirs."}, "in_ωB97M-V": {"dipole_moment_D": 0.73, "mean_polarisability_Å³": 16.8}, "atoms_in_ωB97X-D3(BJ)_Å": "Ru 0.000 0.000 0.000; O 0.376 -1.389 -0.743; Br -2.245 0.558 0.248; Br 0.561 1.798 -1.396; Br 1.268 0.676 1.830", "run_times": ["ωB97X-D3(BJ) relaxations of a neutral species, with its vibrations, and its single points in four functionals and with spin–orbit coupling, and its ions at that structure, its Hartree–Fock orbitals and its dipole in small fields, in PySCF (5 atoms): 2,623 s on 8 vCPUs (AMD EPYC).", "ωB97X-D3(BJ) single points of a neutral and its cation, with the neutral's Hartree–Fock orbitals and G0W0 levels, in PySCF (5 atoms): 286 s on 4 vCPUs (Intel Xeon)."]}